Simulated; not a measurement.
{"formula": "Pd(O2)F2", "space_group": "P-1", "property": "spin–orbit splittings at the band edges", "method": {"name": "r²SCAN with spin–orbit coupling", "program": "dft", "known_error": "In our tests on 11 semiconductors with no atom heavier than tellurium, r²SCAN's split-off energies were typically 5% under the measured ones (in Carrier and Wei, arXiv:cond-mat/0403409), while its gaps are usually too narrow, and its spin splittings have had only one test against measurement (Sakano et al., arXiv:1205.3005)."}, "notes": ["The bands, and so the gap, were made self-consistent with spin–orbit coupling, with no atom moved.", "The crystal has an inversion, which with time reversal keeps every level twofold, so no band's spins are split.", "Coordinates of k are in the reciprocal axes of the conventional cell.", "The remaining notes are on the crystal's structure and ground state.", "In our tests on compounds of Rh, Ir, Pd, Pt or Au with oxygen or a halogen, the gap in r²SCAN+rVV10 was typically 30 to 50% narrower than HSE06's, which may itself be too wide."], "values": {"r²SCAN_gap_without_the_coupling_eV": 1.19, "r²SCAN_gap_with_the_coupling_eV": 1.19, "valence_top_at": "near k = (−0.42, 0.13, 0.17)", "conduction_bottom_at": "near k = (0.37, 0.25, 0.12)", "valence_spin_splitting_meV": 0, "valence_spin_splitting_coefficient_α_eV_Å": 0, "conduction_spin_splitting_meV": 0, "conduction_spin_splitting_coefficient_α_eV_Å": 0}, "structure": {"cell": {"a": 4.662, "b": 5.379, "c": 5.635, "alpha": 69.4, "beta": 87.44, "gamma": 68.46}, "sites": [["Pd", "2i", 0.0191, 0.1865, 0.1576], ["O", "2i", 0.1835, 0.6844, 0.5704], ["O", "2i", 0.3113, 0.8507, 0.4297], ["F", "2i", 0.2237, 0.0444, 0.8658], ["F", "2i", 0.2573, 0.4346, 0.1363]], "relaxed_in": "r²SCAN+rVV10", "starting_structure": "a calculated one from the Alexandria database"}, "ground_state": {"method": "r²SCAN+rVV10", "program": "dft", "energy_above_hull_meV_per_atom": 39, "magnetic_order": "none"}, "notes_on_the_results": {"notes": ["Without the coupling, neither edge is a threefold level that lies clear of the other bands, so no split-off energy is given."]}, "run_times": {"this_property": ["r²SCAN single point (10 atoms, 80 k-points): 9 s on 4 vCPUs (AMD EPYC).", "r²SCAN single point (10 atoms, 336 k-points): 8 s on 16 vCPUs (AMD EPYC).", "r²SCAN single point with band energies (10 atoms, 80 k-points, bands at 276 k-points): 8 s on 16 vCPUs (AMD EPYC).", "r²SCAN single point with band energies, 2 runs (10 atoms, 80 k-points): 7 s (bands at 15 k-points) and 8 s (bands at 31 k-points) on 4 vCPUs (AMD EPYC).", "r²SCAN+SOC single point with band energies (10 atoms, 80 k-points, with a search for the band edges over many further k-points): 9 s on 16 vCPUs (AMD EPYC).", "Together these used 8.3 vCPU-minutes."]}}